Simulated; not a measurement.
{"formula": "Hf2Co2Ir2ZnAl", "space_group": "P-4m2", "property": "relaxed structure and formation energy", "method": {"name": "r²SCAN", "program": "dft", "known_error": "On magnetic metals in our tests, it missed measured formation enthalpies by 0.08 eV per atom and volumes by 2% on average. Its competing phases and elements may have used any of our builds. Put on one zero, their energies agreed within 0.13 meV per atom in nine of ten, but about one magnetic run in fifty ended in another state."}, "notes": ["A learned potential took the relaxation's first steps, and DFT finished it. No distortion of lower symmetry was looked for, except any that an order of spins or orbitals brings, so the crystal may be unstable against one.", "The values with spin–orbit coupling rest on a further run, with no atom moved and the spins started along c. All the others leave it out.", "The hull is built from a list of measured and predicted phases of these elements, in the same method. Most of those were relaxed by a learned potential and then loosely by DFT, which in a few left the potential's cell as it was.", "In our tests the cohesive energies of 22 transition metals missed by 0.4 eV per atom on average, and a compound carries its elements' errors in proportion.", "The states at the Fermi level are averaged over about 0.1 eV.", "A label such as Hf1 counts that element's sites, in the structure's order.", "Our list of phases has no other structure of this formula, so none was compared.", "r²SCAN puts the magnetic metals Cr, Fe and Co too low in energy beside many of their compounds, so one that has been made can seem unstable, most of all where that element is among its competing phases. In our tests, the formation energies of CoSb, Co₂P, Zr₂Co, HfCo₂, FeGe, FeSi and Cr₃Si lay about 0.1 to 0.2 eV per atom above measured ones, but those of Pt's alloys with Cr or Fe (CrPt₃, FePt, FePt₃ and Fe₃Pt) lay about as far below.", "r²SCAN can give a metal moments that are too large, or that the real one lacks, and can choose the wrong order."], "values": {"formation_energy_eV_per_atom": -0.707, "energy_above_hull_meV_per_atom": 35, "cohesive_energy_eV_per_atom": 5.89, "band_gap_eV": 0.0, "states_at_fermi_level_per_eV_per_atom": 0.25, "unenhanced_sommerfeld_coefficient_mJ_per_K2_per_mol_of_atoms": 0.59, "density_g_per_cm3": 13.4, "volume_Å3_per_atom": 14.74, "magnetic_order": "antiferromagnetic", "kind_of_order_is_decided_in_this_method": true, "net_moment_μB_per_formula_unit": 0.0, "formation_energy_with_spin_orbit_eV_per_atom": -0.707, "band_gap_with_spin_orbit_eV": 0.0, "states_at_fermi_level_with_spin_orbit_per_eV_per_atom": 0.27, "dimensions_of_bonding": 3, "is_polar": false, "nearest_neighbours_Å": {"Hf–Ir": 2.66, "Ir–Al": 2.66, "Hf–Co": 2.67, "Co–Zn": 2.68}, "neighbours": {"Hf1": "4 Co at 2.68 Å, 4 Ir at 2.70 Å, 2 Al at 3.09 Å and 4 Zn at 3.09 Å", "Hf2": "4 Ir at 2.66 Å, 4 Co at 2.67 Å, 2 Zn at 3.09 Å and 4 Al at 3.09 Å", "Co": "4 Hf (2 at 2.67 and 2 at 2.68 Å), 2 Al at 2.67 Å, 2 Zn at 2.68 Å and 6 Ir (1 at 3.05, 4 at 3.09 and 1 at 3.13 Å)", "Ir": "4 Hf (2 at 2.66 and 2 at 2.70 Å), 2 Al at 2.66 Å, 2 Zn at 2.70 Å and 6 Co (1 at 3.05, 4 at 3.09 and 1 at 3.13 Å)", "Zn": "4 Co at 2.68 Å, 4 Ir at 2.70 Å and 6 Hf at 3.09 Å", "Al": "4 Ir at 2.66 Å, 4 Co at 2.67 Å and 6 Hf at 3.09 Å"}, "lowest_mixture_of_other_formulas": [{"formula": "HfCoIrAl", "space_group": "F-43m", "share_of_atoms": 0.5, "formation_energy_eV_per_atom": -0.865, "structure_is_from": "OQMD"}, {"formula": "HfIrZn", "space_group": "Cmcm", "share_of_atoms": 0.375, "formation_energy_eV_per_atom": -0.824, "structure_is_from": "OQMD"}, {"formula": "Co", "share_of_atoms": 0.125}], "energy_above_that_mixture_meV_per_atom": 35}, "structure": {"cell": {"a": 4.37, "c": 6.177}, "sites": [["Hf", "1a", 0, 0, 0], ["Hf", "1c", 0.5, 0.5, 0.5], ["Co", "2g", 0, 0.5, 0.2508], ["Ir", "2g", 0, 0.5, 0.7445], ["Zn", "1b", 0.5, 0.5, 0], ["Al", "1d", 0, 0, 0.5]], "relaxed_in": "r²SCAN", "before_relaxation": {"source": "a calculated one from the Open Quantum Materials Database", "space_group": "P-4m2", "cell": {"a": 4.381, "c": 6.18}, "sites": [["Hf", "1a", 0, 0, 0], ["Hf", "1c", 0.5, 0.5, 0.5], ["Co", "2g", 0, 0.5, 0.2516], ["Ir", "2g", 0, 0.5, 0.7443], ["Zn", "1b", 0.5, 0.5, 0], ["Al", "1d", 0, 0, 0.5]]}}, "notes_on_the_results": {"notes": ["The formation energy is relative to hcp Hf, ferromagnetic fcc Co (lower in r²SCAN than its usual form), fcc Ir, hcp Zn and fcc Al.", "Its electrons could fill whole bands, but these overlap the next by at least 1.77 eV."]}, "run_times": {"relaxation_and_ground_state": ["The learned potential PET-OMat, first guess at the structure, which DFT may not use (8 atoms): 10 s on 4 vCPUs (AMD EPYC).", "r²SCAN single point, 10 runs: from 11 s (8 atoms, 392 k-points, light settings) to 46 s (16 atoms, 196 k-points, spin-polarised, light settings) on 4 vCPUs (AMD EPYC), summing to 4.7 min.", "r²SCAN single point, 8 runs (spin-polarised): from 18 s (16 atoms, 200 k-points, light settings) to 62 s (32 atoms, 128 k-points, light settings) on 16 vCPUs (AMD EPYC), summing to 5.2 min.", "r²SCAN relaxation, 6 runs (spin-polarised): from 16 s (8 atoms, 360 k-points, 5 steps) to 77 s (16 atoms, 400 k-points, 4 steps) on 16 vCPUs (AMD EPYC), summing to 4.3 min.", "r²SCAN single point with band energies (16 atoms, 400 k-points, bands at 184 k-points, spin-polarised): 92 s on 16 vCPUs (AMD EPYC).", "r²SCAN single point with density of states (16 atoms, 5×5×5 k-mesh, 10×10×10 k-mesh for the density of states, spin-polarised): 67 s on 16 vCPUs (AMD EPYC).", "r²SCAN+SOC single point with density of states (16 atoms, 5×5×5 k-mesh, 10×10×10 k-mesh for the density of states): 2.2 min on 16 vCPUs (AMD EPYC).", "Together these used 4.1 vCPU-hours."]}}